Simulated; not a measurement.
{"formula": "Ti3AuAl2", "space_group": "P4/mmm", "property": "magnetic ground state among collinear orders", "method": {"name": "r²SCAN", "program": "dft", "known_error": "On metals with no moment on V to Ni or in an f shell in our tests, it told rightly whether a magnet has a net moment or is an antiferromagnet in 4 of 7, gave moments to 7 of 18 that have no magnetic order, and made weak magnets' moments several times too large. Its competing phases and elements may have used any of our builds. Put on one zero, their energies agreed within 0.13 meV per atom in nine of ten, but about one magnetic run in fifty ended in another state."}, "notes": ["The moments are spins alone, and a site's is that within a sphere whose radius is about 0.4 of its atom's shortest bond.", "A label such as Ti2 counts that element's sites, in the structure's order.", "The values with spin–orbit coupling rest on a further run, with no atom moved and the spins started along c. All the others leave it out.", "r²SCAN can give a metal moments that are too large, or that the real one lacks, and can choose the wrong order."], "caution": "Some of these results are doubtful; see the notes after them.", "values": {"magnetic_order": "antiferromagnetic", "kind_of_order_is_decided_in_this_method": true, "net_moment_μB_per_formula_unit": 0.0, "site_moments_μB": {"Ti2": [0.76, -0.76]}, "with_spin_orbit": {"sizes_of_spin_moments_μB": {"Ti": {"from": 0.03, "to": 0.74}}}, "without_it_on_the_same_k_points": {"sizes_of_spin_moments_μB": {"Ti": {"from": 0.03, "to": 0.74}}}, "list_of_orders": [{"order": "the ground state's order (spins opposed in none of the Ti2–Ti2 pairs at 2.85 Å, none at 4.04 Å, all at 4.07 Å and none at 7.99 Å)", "energy_meV_per_magnetic_atom": -6.0}, {"order": "spins opposed in none of the Ti2–Ti2 pairs at 2.85 Å, none at 4.04 Å, all at 4.07 Å and all at 7.99 Å", "energy_meV_per_magnetic_atom": -4.5}, {"order": "spins opposed in none of the Ti2–Ti2 pairs at 2.85 Å, none at 4.04 Å, none at 4.07 Å and all at 7.99 Å", "energy_meV_per_magnetic_atom": -1.3}, {"order": "parallel spins", "energy_meV_per_magnetic_atom": 0}]}, "structure": {"cell": {"a": 2.847, "c": 12.128}, "sites": [["Ti", "1a", 0, 0, 0], ["Ti", "2g", 0, 0, 0.3317], ["Au", "1d", 0.5, 0.5, 0.5], ["Al", "2h", 0.5, 0.5, 0.1657]], "relaxed_in": "r²SCAN", "starting_structure": "a calculated one from the Alexandria database"}, "ground_state": {"method": "r²SCAN", "program": "dft", "energy_above_hull_meV_per_atom": 55}, "notes_on_the_results": {"notes": ["By their coarse meshes of k-points, the list's energies can be several meV off.", "The crystal lies 55 meV per atom above another structure of this formula, one from OQMD in space group Cmmm.", "Spins are parallel out to 4.03 Å, and opposed in all of the Ti2–Ti2 pairs at 4.08 Å and in all at 4.98 Å. The spins form (001) layers 4.1 to 8.0 Å apart, two up and two down.", "This is the lowest state found from 15 collinear starts. The list's distances and energies, per magnetic atom, are from rougher runs with fewer k-points, on the structure relaxed from parallel spins. With the two compared states relaxed and with the full k-points, this state lies 5.5 meV per magnetic atom below parallel spins. The list leaves out further states, from +2.8 up. The atoms that count as magnetic here are 2/3 of the Ti."]}}